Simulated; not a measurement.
{"formula": "VMoMnFeAl", "space_group": "R3m", "property": "magnetocrystalline anisotropy and orbital moments", "method": {"name": "r²SCAN with spin–orbit coupling, in the projected form, by second variation, summed by tetrahedra", "program": "dft", "known_error": "On 20 ferromagnetic metals in our tests, given their measured structures and orders, it had the measured easy direction for 16 and the anisotropy constant within a factor of two for 10, but another order can reverse its sign. r²SCAN has no unique form for spins that can tilt. On 60 random magnets with small cells, in the DFT code but with smearing, older PAW data and coarser k-meshes, the spin–orbit part in its multicollinear form, which we trust less, differed from the projected form's by a median of 21%, and had the other sign for 6. In the projected form, second variation came within 10% of self-consistent runs for 56 of the 58 of those that had both."}, "notes": ["In the calculated order, spins are opposed in all of the Mn–V pairs at 2.56 Å and in all of the Fe–Mn pairs at 2.58 Å. The real crystal's pattern can be another.", "The anisotropy is for 0 K, and includes the dipolar energy. We haven't tested the orbital moments against measurements.", "The remaining notes are on the crystal's structure and ground state.", "r²SCAN puts the magnetic metals Cr, Fe and Co too low in energy beside many of their compounds, so one that has been made can seem unstable, most of all where that element is among its competing phases.", "r²SCAN can give a metal moments that are too large, or that the real one lacks, and can choose the wrong order."], "caution": "Some of these results are doubtful; see the notes after them.", "values": {"anisotropy_constant_MJ_per_m3": -0.46, "anisotropy_energy_meV_per_magnetic_atom": -0.066, "easy_plane_at_right_angles_to": "c", "direction_is_clear_of_the_k_point_error": true, "orbital_moments_μB": {"spins along c": {"V": -0.022, "Mo": -0.002, "Mn": 0.012, "Fe": 0.062}, "spins along a": {"V": -0.018, "Mo": 0.006, "Mn": 0.02, "Fe": 0.055}}}, "structure": {"cell": {"a": 4.234, "c": 13.249}, "sites": [["V", "3a", 0, 0, 0], ["Mo", "3a", 0, 0, 0.4079], ["Mn", "3a", 0, 0, 0.6098], ["Fe", "3a", 0, 0, 0.8047], ["Al", "3a", 0, 0, 0.2022]], "relaxed_in": "r²SCAN", "starting_structure": "a calculated one from the Alexandria database"}, "ground_state": {"method": "r²SCAN", "program": "dft", "energy_above_hull_meV_per_atom": 110, "magnetic_order": "antiferromagnetic"}, "notes_on_the_results": {"notes": ["Spin–orbit coupling is added to the collinear state by second variation. In r²SCAN the spin moments within atomic spheres are V ±1.31, Mo ±0.36, Mn ±3.26, Fe ±2.68 μB. The magnetic atoms are taken to be those of V, Mn and Fe.", "The spins lie in the plane at right angles to c. Along c they cost 0.066 meV per magnetic atom more, so K = −0.46 MJ/m³, to within about 0.02 from the k-points and how they are summed.", "In meV per magnetic atom, the energy along a less that along c is made of −0.018 from spin–orbit coupling in second variation with smearing, −0.004 from removing the smearing and −0.043 from the dipolar fields between the atoms (without a sample's shape). Half the change in each element's spin–orbit energy is V −0.014, Mo −0.042, Mn +0.015, Fe +0.023, Al +0.001. That splits what two elements cause together equally between them, and would add up to the first part if second order were exact.", "Orbital moments are means over a site's atoms, projected on orthogonalised (Löwdin) atomic orbitals, in second variation, and positive where parallel to the atom's spin.", "The elements' parts nearly cancel, so second variation may be far off a self-consistent result.", "The dipolar part is summed over the spin density of the run without spin–orbit coupling. It leaves out each atom's field on itself, taking an atom to be all the points that lie nearest to it.", "In its projected form, r²SCAN sees the spin density only along the direction that is being tested, so a tilt of the spins away from that direction has no exchange field.", "The finest k-mesh has 3,136 points. The directions' energies are summed on it by tetrahedra, which have no smearing but converge more slowly with the k-mesh. The density, the spin and orbital moments and the elements' shares have a Gaussian smearing of 0.1 eV. The PAW data and the cutoff, of 561 eV, are the defaults of the DFT code."]}, "run_times": {"this_property": ["r²SCAN single point (10 atoms, 392 k-points, spin-polarised): 18 s on 4 vCPUs (Intel Xeon).", "NumPy and SciPy, dipolar sum over the spin density: 3 s on 4 vCPUs (Intel Xeon).", "r²SCAN single point with force-theorem magnetic anisotropy, continued from the converged state, 2 runs (10 atoms, 392 k-points, spin-polarised): 56 s and 3.3 min (3,136-point k-mesh for the non-self-consistent bands) on 4 vCPUs (Intel Xeon).", "Together these used 18 vCPU-minutes."]}}